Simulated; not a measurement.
{"step": "SiH2I2* → SiH2I* + I*", "covered_by": "Me-amd*, 4 in the cell, or 2.7 a nm²", "abbreviations": {"Me-amd": "N,N'-dimethylacetamidinate, C4H9N2"}, "face": "CoSi₂(111)", "about": "Part of a network of reactions for the thermal atomic layer deposition of CoSi2 on itself. The slab was cut from the crystal at rev-vdW-DF2's lattice (a = 5.349 Å), and is 10.7 Å thick, with its lowest 50% of atoms held and Si outermost. In rev-vdW-DF2 it had the lowest surface energy of 18 endings of 9 low-index faces that aren't polar, each in its smallest cell, at chemical potentials midway between those of the film's equilibria with its two neighbouring solids. In rev-vdW-DF2's tests of this slab with Cl, CO and an adatom, a finer k-mesh than the energies' moved an energy of adsorption by up to 0.02 eV (1.6%), a wider cell (where the site was the same) by 0.01 eV (1.2%), and more held layers by 0.09 eV (7.5%), where the percentages are of those energies' mean size.", "method": "Plane-wave PAW DFT in our DFT code. rev-vdW-DF2 made the structures and vibrations, from starts that learned potentials proposed, and r²SCAN+rVV10, optB88-vdW and RPBE are single points on those structures. optB88-vdW is close kin to rev-vdW-DF2, so their agreement shows little. RPBE has no dispersion, so it binds large fragments too weakly, to the slab and to each other. A star marks what is adsorbed. Energies are electronic, with no zero-point energy unless they say so. PET-MAD ran with D3 dispersion. The slab is Co48Si96, with its lowest 72 atoms held, in a cell of 1.49 nm² by 30 Å, with a dipole correction. Its k-mesh is 2×2 shifted for structures and 3×3 shifted for energies, which are extrapolated from a Gaussian smearing of 0.2 eV. Each energy had a search for lower electronic states. rev-vdW-DF2's also tested for a magnet, and the other methods have spin only where it found one. In a bond or a structure the slab's atoms are marked (s) and the layer's (l), and z is from the slab's highest atom under the layer alone. Atoms count as bonded within 1.22 times the sum of their covalent radii plus 0.1 Å, and hollows of different stacking aren't told apart. Wavenumbers are with the slab held still, so by the reduced mass the stretch of a bond to one of its atoms is too low, by up to about half where that atom is much the lighter. The layer is held still too, so the stretch of a heavy atom's bond to one of its light atoms can be several times too low. The layer's copies are spectators, and whatever the equation names is added to them. Every structure has that same count, which stay whole on the slab but are arranged anew, and its energy is taken against the layer alone, as its own search arranged it, which needn't be the lowest way. What is added can squeeze the spectators into the rest of a small cell, which can cost more than on a wide face at this coverage. Only a metal atom that is added, bare or in a complex, may bond to spectators, and not if one of its ligands is their like. Any other bond to one counts as another species, and so as another step. Whether such a layer would form, or last at a process's temperature, isn't tested here. Each reactant and product is at its lowest found, in a cell of its own with the whole layer. But SiH2I2* was sought by landing the free molecule, so a lower form may lie behind a barrier. A path may pass through such a form, and the values still count from the given one.", "the_layer_alone_in_rev-vdW-DF2": {"copies_by_their_bonds": {"N to 1 Co; N to 1 Si": 3, "N to 1 Co and 1 Si; N to 1 Si": 1}}, "search": "The learned potential PET-MAD began 18 scans and 40 guesses with the bonds half made, tried tops in 112 further arrangements of the spectators, and refined the lowest. DFT tried 2 of its lowest paths, and a lower one may exist. Moves between sites, of the spectators too, are taken to be faster than the step.", "known_errors": ["Against 15 barriers of small molecules on Ru, Rh, Ir and NiAl, derived from measurements (three are those of functionals that match molecular beams, one of them RPBE), the mean absolute error was 0.41 eV (46% of the mean size) in rev-vdW-DF2, 0.50 (55%) in r²SCAN+rVV10, 0.35 (39%) in optB88-vdW and 0.16 (18%) in RPBE. On average rev-vdW-DF2 put the 7 from the gas 0.56 eV (77%) too low, the 5 splittings on the surface 0.29 eV (31%) too low and the 3 recombinations 0.28 eV (22%) too high. In rev-vdW-DF2, 29 differences between them of over 0.2 eV (0.87 on average) were 58% off, and 86% had the right sign. So rev-vdW-DF2 missed our pass mark (0.2 eV and 25%, with differences under 50% off and 85% right in sign). RPBE met it. Trends between faces are barely tested. No measured case had a halogen, a precursor or a large ligand, or was on Mo or a silicide.", "That check is of clean faces. Among spectators only two values were checked, water's binding among O on Ru and CO's barrier to burning among O on Rh (with 0.44 of a layer, against the measured 0.5), and the mean absolute error was 0.18 eV (20% of the mean size) in rev-vdW-DF2, 0.33 (37%) in r²SCAN+rVV10, 0.18 (21%) in optB88-vdW and 0.27 (30%) in RPBE. These are too few for a pass.", "A lower arrangement may exist. A fragment that is no step's reactant has seldom had such a start.", "Of 161 random states and tops on covered faces, a search twice as long from another seed found one lower by over 0.1 eV for 29 (18%), by 1.12 eV at most, and only a higher one for 25. It found one for 1 of the 2 that had none.", "In 14 random cases with no spin in the narrower cells, VASP's r²SCAN+rVV10 gave the saddles' heights over their two ends within 0.008 eV of this program's on average (1.0% of their mean size), and 0.04 eV at worst."], "outcome": "The top is a saddle that was converged on DFT's forces, with a negative curvature along its mode. DFT relaxations from its two sides gave the structures before and after it. Those could stop at 0.05 eV/Å, so either may be a shelf and no true minimum.", "top_above_the_reactants_eV": {"covered": {"rev-vdW-DF2": 0.26, "r²SCAN+rVV10": 0.17, "optB88-vdW": 0.28, "RPBE": 0.97, "range": "0.80 eV, 190% of their mean size (0.11 eV without RPBE)"}, "clean": {"rev-vdW-DF2": 0.34, "r²SCAN+rVV10": 0.24, "optB88-vdW": 0.46, "RPBE": 0.57}}, "top_above_the_free_molecule_eV": {"covered": {"rev-vdW-DF2": -0.46, "r²SCAN+rVV10": -0.54, "optB88-vdW": -0.6, "RPBE": 1.37, "range": "1.97 eV, 265% of their mean size (0.14 eV without RPBE)", "signs": "differ, but only by RPBE's"}, "clean": {"rev-vdW-DF2": -0.19, "r²SCAN+rVV10": -0.29, "optB88-vdW": -0.17, "RPBE": 0.8}}, "top_above_the_products_eV": {"covered": {"rev-vdW-DF2": 1.87, "r²SCAN+rVV10": 1.84, "optB88-vdW": 1.93, "RPBE": 1.7, "range": "0.23 eV, 13% of their mean size (0.09 eV without RPBE)"}, "clean": {"rev-vdW-DF2": 1.67, "r²SCAN+rVV10": 1.81, "optB88-vdW": 1.61, "RPBE": 1.6}}, "reaction_energy_eV": {"covered": {"rev-vdW-DF2": -1.61, "r²SCAN+rVV10": -1.67, "optB88-vdW": -1.65, "RPBE": -0.74, "range": "0.93 eV, 66% of their mean size (0.06 eV without RPBE)", "signs": "agree"}, "clean": {"rev-vdW-DF2": -1.33, "r²SCAN+rVV10": -1.57, "optB88-vdW": -1.15, "RPBE": -1.03}}, "rates": {"about": "By transition-state theory, at kT/h over the highest in free energy of the top and the two sides, with no tunnelling, diffusion or count of equivalent paths. Where two fragments meet, a constant is per site, and is to be multiplied by both coverages. The adsorbate's atoms vibrate harmonically on a rigid slab, with imaginary modes and those under 50 cm⁻¹ raised to that, which understates the entropy of what is loosely bound. They leave out the layer's own vibrations and the entropy of its arrangements.", "°C": [200, 300, 400], "forward": {"rev-vdW-DF2_zero_point_change_to_the_top_eV": -0.03, "rev-vdW-DF2_prefactor_over_the_top_at_300_°C_per_s": "1.5e+12", "log10_rate_constant_per_s": {"rev-vdW-DF2": [9.7, 10.2, 10.5], "r²SCAN+rVV10": [10.7, 10.9, 11.1], "optB88-vdW": [9.5, 10.0, 10.3], "RPBE": [2.2, 3.9, 5.2], "range": [8.5, 7.0, 5.9], "range_without_RPBE": [1.2, 0.9, 0.8]}}, "backward": {"rev-vdW-DF2_zero_point_change_to_the_top_eV": -0.04, "rev-vdW-DF2_prefactor_over_the_top_at_300_°C_per_s": "6.8e+12", "log10_rate_constant_per_s": {"rev-vdW-DF2": [-6.7, -3.3, -0.8], "r²SCAN+rVV10": [-6.4, -3.0, -0.6], "optB88-vdW": [-7.4, -3.8, -1.3], "RPBE": [-4.9, -1.8, 0.4], "range": [2.5, 2.0, 1.7], "range_without_RPBE": [1.0, 0.8, 0.7]}}, "from_the_gas": {"about": "Of an ideal gas that is trapped at every collision, and then either leaves or takes this step, on 15 sites a nm². It assumes a free way to where the path begins, which may be a ready hole in the layer, so the real chance may be orders of magnitude lower.", "collisions_per_site_and_s_at_10_Pa": [4800.0, 4400.0, 4000.0], "log10_chance_per_collision_if_the_way_in_is_free": {"rev-vdW-DF2": [-0.2, -0.5, -0.9], "r²SCAN+rVV10": [0.0, -0.1, -0.4], "optB88-vdW": [0.0, 0.0, -0.2], "RPBE": [-19.0, -16.4, -14.4], "range": [19.0, 16.4, 14.2], "range_without_RPBE": [0.2, 0.5, 0.7]}}}, "in_rev-vdW-DF2": {"apart": {"SiH2I2*": "no bond to the slab", "I*": "I to 1 Si", "SiH2I*": "Si to 1 Co and 2 Si"}, "along_the_path": {"before": {"eV_against_the_top_on_the_structures_mesh": -0.18, "parting_I1–Si2_Å": 2.5, "bonded": "it lies clear of the slab"}, "top": {"eV_against_the_top_on_the_structures_mesh": 0.0, "parting_I1–Si2_Å": 2.72, "bonded": "Si to 1 Si"}, "after": {"eV_against_the_top_on_the_structures_mesh": -0.38, "parting_I1–Si2_Å": 4.22, "bonded": "Si to 1 Si"}}, "at_the_top": {"bonds_to_the_slab_Å": {"Si2–Si(s)": [2.92]}, "own_bonds_Å": {"I1–Si2": 2.72, "Si2–H3": 1.5, "Si2–H4": 1.48, "Si2–I5": 2.54}, "bader_charge_e": -0.37, "bader_charges_e": {"I1": -0.55, "Si2": 1.9, "H3": -0.59, "H4": -0.62, "I5": -0.5}, "work_function_eV": {"the_layer_alone": 2.35, "with_it": 3.52}, "wavenumbers_cm-1": "113i 38 39 46 52 66 99 178 266 446 597 624 731 1929 2184", "to_the_nearest_spectators_Å": ["I5–H(l) 2.96", "I1–H(l) 3.01", "I5–C(l) 3.35"], "structure_Å": "I1 0.00 0.00 4.32; Si2 1.96 0.45 2.50; H3 1.07 1.38 1.72; H4 2.39 -0.97 2.54; I5 3.44 1.55 4.25; Si(s) 3.41 1.12 0.05; H(l) 5.39 -0.49 3.40; H(l) -0.76 2.31 2.55; C(l) 4.79 3.95 2.33"}}, "notes": ["Some of the clean face's values are from a cell of another width.", "In RPBE the reactant lies above the free molecule at this structure, so barriers and rates from that state mean little there."], "doubts": ["Some of these results are doubtful; see the notes after them."], "notes_on_the_results": {"doubts": ["In rev-vdW-DF2 1 of 4 starts of SiH2I* didn't stay as they were. The lowest of those became SiH2* + I*, 0.12 eV above the given state, which may be short-lived.", "Past the top one product has yet to bond to the surface. DFT didn't follow the rest of the way, so the barrier may be too low."]}, "run_times": ["a search for a fragment's layers with the learned potential PET-MAD (249 atoms): 7,604 s on 16 vCPUs (AMD EPYC).", "anneals by molecular dynamics, and relaxations with a learned potential, and not DFT (204 atoms): 134 s on one shared H100.", "relaxations with a learned potential, and not DFT (204 atoms): 2 s on one shared H100.", "rev-vdW-DF2 relaxation of a slab in our DFT code, 4 runs (204 atoms): 276 to 642 s each on 16 vCPUs (AMD EPYC).", "rev-vdW-DF2 single point on a slab in our DFT code, with a search for lower electronic states, 2 runs (204 to 209 atoms): 319 to 492 s each on 32 vCPUs (AMD EPYC, Intel Xeon).", "a search for a fragment's poses with the learned potential PET-MAD (149 atoms): 952 s on 16 vCPUs (AMD EPYC).", "a search for a step's saddles with the learned potential PET-MAD, 2 runs (149 to 209 atoms): 2,998 to 7,848 s each on 16 vCPUs (Intel Xeon).", "a search for a fragment's poses among spectators with the learned potential PET-MAD (209 atoms): 1,432 s on 16 vCPUs (Intel Xeon).", "rev-vdW-DF2 search for a saddle and its ends in our DFT code, with the learned potential PET-MAD choosing the steps (209 atoms): 2,354 s on 16 vCPUs (Intel Xeon).", "r²SCAN+rVV10 single point on a slab in our DFT code, with a search for lower electronic states, 2 runs (204 to 209 atoms): 294 to 687 s each on 32 vCPUs (AMD EPYC, Intel Xeon).", "optB88-vdW single point on a slab in our DFT code, with a search for lower electronic states, 2 runs (204 to 209 atoms): 76 to 82 s each on 32 vCPUs (AMD EPYC).", "RPBE single point on a slab in our DFT code, with a search for lower electronic states, 2 runs (204 to 209 atoms): 108 to 142 s each on 32 vCPUs (Intel Xeon).", "rev-vdW-DF2 single point on a slab in our DFT code, with a search for lower electronic states (204 atoms): 116 s on 16 vCPUs (Intel Xeon).", "rev-vdW-DF2 force constants of an adsorbate by finite differences in our DFT code (209 atoms): 1,516 s on 16 vCPUs (Intel Xeon)."]}